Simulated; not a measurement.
{"formula": "Fe3N", "space_group": "C222_1", "property": "shifts of the vibrations at Γ with pressure", "method": {"name": "harmonic modes at Γ, from force constants by displacements in r²SCAN, in cells with 2% less and more volume, with the shape and atoms relaxed, in the same magnetic order", "program": "The DFT code, with our own scripts for the modes and their slopes", "known_error": "In our only test on a metal, Sb, the slope was nearly twice the measured one, while in 14 insulators without moments, half of 62 measured slopes, all under 10 cm⁻¹ per GPa, were met within 0.4."}, "notes": ["A Grüneisen parameter is −d ln ν/d ln V, and a slope is that times the frequency over the bulk modulus, both at zero pressure and 0 K.", "In our tests, two codes' Grüneisen parameters differed by up to 0.15 for lines above 170 cm⁻¹, and mostly by up to 0.4 for those from 90 to 150, and none under 90 was compared. For a line near 90 cm⁻¹ that pressure softens fast, they were −5.9 and −4.4.", "In our tests on 20 non-magnetic metals in r²SCAN, 1.5 times the k-points along each axis changed the highest line's Grüneisen parameter by 3% or less in 18, and by 10 and 14% in the other two.", "The k-points can move a metal's low modes far: in our tests a denser mesh raised one by half in one metal, and made a large imaginary one real in another.", "Wavevectors q are in the reciprocal axes of the conventional cell. After ≡ comes the shortest equivalent one.", "The remaining notes are on the crystal's structure and ground state.", "r²SCAN can give a metal moments that are too large, or that the real one lacks, and can choose the wrong order."], "caution": "Some of these results are doubtful; see the notes after them.", "structure": {"cell": {"a": 4.788, "b": 8.028, "c": 4.36}, "sites": [["Fe", "4a", 0.1586, 0, 0], ["Fe", "8c", 0.1557, 0.347, 0.0137], ["N", "4b", 0, 0.8214, 0.25]], "relaxed_in": "r²SCAN", "starting_structure": "a measured one from the Crystallography Open Database"}, "values": {"highest_mode_slope_cm-1_per_GPa": 4.7, "highest_mode_gruneisen_parameter": 1.4, "least_gruneisen_parameter_of_modes_from_50_cm-1": -0.5, "modes": [{"frequency_cm-1": 62, "symmetry": "B1", "allowed_in": "Raman and infrared", "gruneisen_parameter": 7.8, "slope_cm-1_per_GPa": 2.9, "kinetic_energy_and_motion": "Fe 98%"}, {"frequency_cm-1": 133, "symmetry": "B1", "allowed_in": "Raman and infrared", "gruneisen_parameter": 2.0, "slope_cm-1_per_GPa": 1.6, "kinetic_energy_and_motion": "Fe 100%"}, {"frequency_cm-1": 148, "symmetry": "A", "allowed_in": "Raman", "gruneisen_parameter": -0.5, "slope_cm-1_per_GPa": -0.5, "kinetic_energy_and_motion": "Fe 97%"}, {"frequency_cm-1": 154, "symmetry": "B3", "allowed_in": "Raman and infrared", "gruneisen_parameter": 2.0, "slope_cm-1_per_GPa": 1.8, "kinetic_energy_and_motion": "Fe 98%"}, {"frequency_cm-1": 176, "symmetry": "B2", "allowed_in": "Raman and infrared", "gruneisen_parameter": 2.63, "slope_cm-1_per_GPa": 2.8, "kinetic_energy_and_motion": "Fe 99%"}, {"frequency_cm-1": 186, "symmetry": "B3", "allowed_in": "Raman and infrared", "gruneisen_parameter": 2.2, "slope_cm-1_per_GPa": 2.4, "kinetic_energy_and_motion": "Fe 99%"}, {"frequency_cm-1": 189, "symmetry": "A", "allowed_in": "Raman", "gruneisen_parameter": 0.07, "slope_cm-1_per_GPa": 0.1, "kinetic_energy_and_motion": "Fe 99%"}, {"frequency_cm-1": 202, "symmetry": "B2", "allowed_in": "Raman and infrared", "gruneisen_parameter": 2.12, "slope_cm-1_per_GPa": 2.5, "kinetic_energy_and_motion": "Fe 97%"}, {"frequency_cm-1": 214, "symmetry": "B2", "allowed_in": "Raman and infrared", "gruneisen_parameter": 0.96, "slope_cm-1_per_GPa": 1.2, "kinetic_energy_and_motion": "Fe 97%"}, {"frequency_cm-1": 229, "symmetry": "B3", "allowed_in": "Raman and infrared", "gruneisen_parameter": 1.45, "slope_cm-1_per_GPa": 2.0, "kinetic_energy_and_motion": "Fe 97%"}, {"frequency_cm-1": 235, "symmetry": "B1", "allowed_in": "Raman and infrared", "gruneisen_parameter": 0.24, "slope_cm-1_per_GPa": 0.3, "kinetic_energy_and_motion": "Fe 94%"}, {"frequency_cm-1": 236, "symmetry": "A", "allowed_in": "Raman", "gruneisen_parameter": 2.04, "slope_cm-1_per_GPa": 2.9, "kinetic_energy_and_motion": "Fe 99%"}, {"frequency_cm-1": 246, "symmetry": "B1", "allowed_in": "Raman and infrared", "gruneisen_parameter": 1.89, "slope_cm-1_per_GPa": 2.8, "kinetic_energy_and_motion": "Fe 97%"}, {"frequency_cm-1": 261, "symmetry": "A", "allowed_in": "Raman", "gruneisen_parameter": 1.52, "slope_cm-1_per_GPa": 2.4, "kinetic_energy_and_motion": "Fe 96%"}, {"frequency_cm-1": 355, "symmetry": "B2", "allowed_in": "Raman and infrared", "gruneisen_parameter": 1.51, "slope_cm-1_per_GPa": 3.2, "kinetic_energy_and_motion": "Fe 100%"}, {"frequency_cm-1": 475, "symmetry": "B1", "allowed_in": "Raman and infrared", "gruneisen_parameter": 1.87, "slope_cm-1_per_GPa": 5.3, "kinetic_energy_and_motion": "N 88%; stretches Fe–N"}, {"frequency_cm-1": 495, "symmetry": "B3", "allowed_in": "Raman and infrared", "gruneisen_parameter": 1.71, "slope_cm-1_per_GPa": 5.0, "kinetic_energy_and_motion": "N 90%; stretches Fe–N"}, {"frequency_cm-1": 509, "symmetry": "B2", "allowed_in": "Raman and infrared", "gruneisen_parameter": 1.95, "slope_cm-1_per_GPa": 5.9, "kinetic_energy_and_motion": "N 85%, Fe 15%; stretches Fe–N"}, {"frequency_cm-1": 519, "symmetry": "B1", "allowed_in": "Raman and infrared", "gruneisen_parameter": 1.65, "slope_cm-1_per_GPa": 5.1, "kinetic_energy_and_motion": "N 92%; stretches Fe–N"}, {"frequency_cm-1": 531, "symmetry": "B3", "allowed_in": "Raman and infrared", "gruneisen_parameter": 1.28, "slope_cm-1_per_GPa": 4.1, "kinetic_energy_and_motion": "N 96%; stretches Fe–N"}, {"frequency_cm-1": 564, "symmetry": "A", "allowed_in": "Raman", "gruneisen_parameter": 1.4, "slope_cm-1_per_GPa": 4.7, "kinetic_energy_and_motion": "N 91%; stretches Fe–N"}], "bulk_modulus_GPa": 168, "percent_change_of_axes_for_1_percent_of_volume": {"a": 0.4, "b": 0.29, "c": 0.3}}, "measured": ["Measured on Fe3N (P6322): bulk modulus 154 GPa (powder, synchrotron X-ray diffraction in a diamond anvil cell).", "Measured on Fe6N2 (ε, P6322): bulk modulus 172 GPa."], "ground_state": {"method": "r²SCAN", "program": "dft", "energy_above_hull_meV_per_atom": 76, "magnetic_order": "antiferromagnetic"}, "notes_on_the_results": {"notes": ["If it's really a metal, free electrons largely hide the infrared lines.", "Its harmonic spectrum, by frozen waves, has a mode of 28i cm⁻¹ at the zone-boundary point q = (1, 0, 0) ≡ (0, 1, 0), so the crystal may distort at 0 K, and all of this is for the undistorted structure. r²SCAN can invent an imaginary mode in a magnetic metal: in our test it gave a stable ferromagnet (hcp Co) a large one, in two programs.", "The remaining notes are on the crystal's structure and ground state.", "The crystal's relaxation began in space group P6_322 with 8 atoms in the primitive cell, and didn't keep that symmetry.", "Against the structure on which the magnetic orders were first compared, the lowest one's relaxation strains the crystal by up to 2.3% and shifts atoms by up to 0.10 Å."]}, "run_times": {"this_property": ["r²SCAN relaxation in a fixed cell, 8 runs (16 atoms, 540 k-points, spin-polarised): from 28 s (2 steps) to 69 s (4 steps) on 16 vCPUs (AMD EPYC), summing to 7.3 min.", "r²SCAN finite-difference Γ-point phonons with their ground state, 3 runs (16 atoms, 540 k-points, spin-polarised): 54 to 71 min each on 16 vCPUs, summing to 3.2 h.", "Together these used 53 vCPU-hours."]}}